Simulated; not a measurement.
{"formula": "Sr2Ni15Zn2", "space_group": "R-3m", "property": "electric field gradients and quadrupole couplings", "method": {"name": "r²SCAN", "program": "our DFT code", "known_error": "In our tests on 74 crystals, none a known magnet or with a U, 83 quadrupole couplings lay typically 10% from the measured ones, but small ones can be far off, and in four salts with nearly degenerate d orbitals Fe's Mössbauer splittings were mostly 1.6 to 3 times too large."}, "notes": ["The gradients are for atoms at rest. Vzz is the tensor's principal value of largest size. A coupling is the size of eQVzz/h, for the isotope's tabulated quadrupole moment Q (Stone, IAEA, INDC(NDS)-0833, 2021). A site's number counts its element's sites in the structure's order.", "The gradients are those of the magnetic state, whose order, uneven filling of the orbitals or slight distortion can give a site a gradient or an asymmetry that the structure's symmetry forbids. Where it makes a site's atoms differ, the largest is given. An NQR line leaves out the hyperfine field of that order, which would split it.", "The remaining notes are on the crystal's structure and ground state.", "r²SCAN can give a metal moments that are too large, or that the real one lacks, and can choose the wrong order."], "caution": "Some of these results are doubtful; see the notes after them.", "values": {"sites": {"Sr": {"Vzz_1e21_V_per_m2": 5.02, "asymmetry": 0.0, "isotope": "87Sr", "quadrupole_coupling_size_MHz": 37.0, "highest_NQR_line_MHz": 6.17}, "Ni1": {"Vzz_1e21_V_per_m2": -0.56, "asymmetry": 0.1, "isotope": "61Ni", "quadrupole_coupling_size_MHz": 2.19, "highest_NQR_line_MHz": 1.1}, "Ni2": {"Vzz_1e21_V_per_m2": -1.16, "asymmetry": 0.84, "isotope": "61Ni", "quadrupole_coupling_size_MHz": 4.55, "highest_NQR_line_MHz": 2.52}, "Ni3": {"Vzz_1e21_V_per_m2": -1.04, "asymmetry": 0.76, "isotope": "61Ni", "quadrupole_coupling_size_MHz": 4.06, "highest_NQR_line_MHz": 2.22}, "Zn": {"Vzz_1e21_V_per_m2": 4.49, "asymmetry": 0.0, "Vzz_axis": "along c (towards a neighbouring Zn)", "isotope": "67Zn", "quadrupole_coupling_size_MHz": 13.2, "highest_NQR_line_MHz": 3.97}}}, "structure": {"cell": {"a": 8.423, "c": 12.116}, "sites": [["Sr", "6c", 0, 0, 0.349], ["Ni", "9d", 0.5, 0, 0.5], ["Ni", "18f", 0.2872, 0, 0], ["Ni", "18h", 0.1624, 0.8376, 0.1776], ["Zn", "6c", 0, 0, 0.1002]], "relaxed_in": "r²SCAN", "starting_structure": "a calculated one from the Alexandria database"}, "ground_state": {"method": "r²SCAN", "program": "our DFT code", "energy_above_hull_meV_per_atom": 47, "magnetic_order": "ferromagnetic"}, "notes_on_the_results": {"notes": ["The gradient at Ni1, Ni2 and Ni3 is less sure than the known error says. In our repeats of gradients over 0.3 × 10²¹ V/m² that passed our other checks, our DFT code's and VASP's sizes differed by over a quarter at 17 of 48 sites of Ni and 12 of 44 of Ir, against 4% of all others.", "At Sr, Ni1, Ni2 and Ni3, a coarser mesh of k-points may change the gradient by up to a quarter, or by 0.04 × 10²¹ V/m² where it is small.", "Where the asymmetry is near 1, Vzz's sign and axis say little."]}, "run_times": {"this_property": ["Our DFT code, r²SCAN single point with electric field gradients, 2 runs (19 atoms, spin-polarised): 43 s (400 k-points) and 82 s (864 k-points) on 16 vCPUs (AMD EPYC)."]}}